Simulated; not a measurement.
{"film": "amorphous InGaZnO₄ of low density (5.53 g/cm³)", "defect": "none", "method": "Plane-wave PAW DFT in VASP 6.6.1, with the potentials In_d, Ga_d_GW, Zn, O and H, at 450 eV, in a periodic amorphous cell of about 72 metal atoms, made self-consistent at the one k-point (¼, ¼, ¼). Each run begins with a rough one in PBEsol, which in a charged cell gives a BRMIX warning, as it starts from neutral atoms. Every run is a single point at a structure that r²SCAN relaxed in our DFT code, in a cell that a learned potential had quenched. r²SCAN and LAK are meta-GGAs, and HSE06 is a screened hybrid. A quadrupole coupling, as NMR sees it, is C_Q = eQV_zz/h, where V_zz is the largest principal value in size of the electric field gradient at the nucleus, with the atoms at rest and no spin. η is that tensor's asymmetry, from 0 to 1, and near 1 the sign of C_Q means little. Q is 2.85783 for ²H, −25.58 for ¹⁷O, 772 for ¹¹⁵In, 107 for ⁷¹Ga and 122 for ⁶⁷Zn, in mb (Pyykkö, Mol. Phys. 116, 1328, 2018), the last good to 8%. The cores are frozen, so their polarisation is left out. Semicore r²SCAN frees the s and p shells under the metals' d shells, with their _sv_GW potentials at 520 eV. In, Ga and Zn count as bonded to O within 2.65, 2.35 and 2.5 Å, and to H within 2.45, 2.2 and 2.25, and H to O within 1.3.", "film's_making": "The film is modelled by 8 cubic, periodic and stoichiometric cells of 168 atoms, with no surface and no hydrogen of their own. A learned potential cooled each from a melt, at 10 K/ps from 1,900 to 700 K, in a swollen box that it then released, which left it less dense, with wider voids. r²SCAN relaxed the cells to zero pressure, though a cube keeps a shear stress of about 1 GPa, and aged them: it put a vacancy (neutral, and +2) or a proton at each O, or a hydride beside each metal atom, relaxed, undid that and relaxed again, and kept any form that was over 0.04 eV lower with no O–O or metal–metal bond. A wider search can still find lower ones. A sputtered or ALD film isn't made so, and its structure may differ.", "known_errors": "Against PySCF's r²SCAN with all electrons in 11 small molecules, the gradients at In, Ga and Zn were on average 10 to 12% too small with the usual potentials, and 2 to 4% with semicore ones, which free the next s and p shells. With either they were about 4% too small at O, and 3% too large at H. In four cells of amorphous InGaZnO₄, semicore potentials raised In's by 10%, Ga's by 9% and Zn's by 4%. No value here is corrected for that. In five defects' cells with the usual potentials, a cutoff of 600 eV or four k-points moved an element's in r²SCAN by under 1% on average. No larger cell was tried, and no second code has repeated a film.", "lab_check": "Against seven measured couplings of Zn, Ga and O in crystalline oxides and hydroxides, r²SCAN's median miss was 20%, which misses our bar of 15%, LAK's 20% and HSE06's 18%. r²SCAN's were 20 to 26% too small at three Ga, 43% at the one Zn, and up to 17% too large at three O. With semicore potentials, which we tried afterwards, its median miss was 18%. We found none at In or H, or in a film.", "series": "Quadrupole couplings: perfect cells of amorphous InGaZnO₄ of low density (5.53 g/cm³)", "cell": {"name": "cell 5", "atoms": "In24 Ga24 Zn24 O96", "side_Å": 13.09, "film's_density_g/cm³": 5.53}, "¹¹⁵In": {"columns": "the atom (and its neighbours), its shortest and longest bonds in Å, C_Q in MHz in r²SCAN, LAK, HSE06 and semicore r²SCAN, and η in r²SCAN", "rows": ["0 (5 O) 2.04 2.30 176 176 186 181 0.89", "1 (5 O) 2.10 2.24 -143 -142 -153 -169 0.23", "2 (6 O) 2.10 2.61 -146 -143 -154 156 0.95", "3 (5 O) 2.01 2.27 -254 -252 -267 -263 0.88", "4 (5 O) 2.03 2.15 325 319 346 360 0.62", "5 (6 O) 2.08 2.56 -289 -287 -307 -311 0.75", "6 (5 O) 2.04 2.39 293 288 311 316 0.26", "7 (5 O) 2.03 2.27 -244 -241 -260 -265 0.35", "8 (5 O) 2.07 2.20 166 165 173 189 0.59", "9 (6 O) 2.05 2.34 142 141 147 139 0.57", "10 (6 O) 2.11 2.32 -220 -217 -233 -238 0.56", "11 (6 O) 2.07 2.25 -153 -151 -163 -165 0.94", "12 (6 O) 2.11 2.34 175 172 182 180 0.87", "13 (5 O) 2.10 2.28 -187 -185 -198 -213 0.75", "14 (6 O) 2.04 2.48 199 199 209 210 0.87", "15 (6 O) 2.12 2.23 141 139 147 155 0.80", "16 (5 O) 2.06 2.32 235 231 248 262 0.88", "17 (4 O) 2.01 2.12 -276 -273 -291 -289 0.63", "18 (6 O) 2.05 2.42 171 171 179 188 0.82", "19 (5 O) 2.04 2.19 182 179 193 211 0.89", "20 (5 O) 2.05 2.29 -250 -247 -263 -275 0.89", "21 (6 O) 2.11 2.32 139 137 147 -153 0.98", "22 (5 O) 2.07 2.39 190 187 200 204 0.96", "23 (6 O) 2.05 2.35 -149 -148 -157 -152 0.55"], "mean_size_of_C_Q_MHz": {"all": {"r²SCAN": 202, "LAK": 200, "HSE06": 213, "semicore r²SCAN": 218}, "the 12 with 5 O": {"r²SCAN": 220, "LAK": 218, "HSE06": 233, "semicore r²SCAN": 242}, "the 11 with 6 O": {"r²SCAN": 175, "LAK": 173, "HSE06": 184, "semicore r²SCAN": 186}}}, "⁷¹Ga": {"columns": "the atom (and its neighbours), its shortest and longest bonds in Å, C_Q in MHz in r²SCAN, LAK, HSE06 and semicore r²SCAN, and η in r²SCAN", "rows": ["24 (4 O) 1.83 1.93 14.8 14.9 15.5 16.5 0.53", "25 (4 O) 1.83 1.90 -10.1 -10.2 -10.7 -11.0 0.90", "26 (4 O) 1.81 1.91 16.7 16.7 17.6 18.0 0.71", "27 (4 O) 1.84 1.87 12.7 12.7 13.3 14.2 0.94", "28 (4 O) 1.83 1.86 -5.4 -5.4 -5.5 -5.6 0.16", "29 (4 O) 1.83 1.88 13.6 13.5 14.1 14.9 0.76", "30 (4 O) 1.84 1.97 -23.5 -23.6 -24.9 -25.6 0.80", "31 (4 O) 1.81 1.89 -15.3 -15.3 -15.9 -17.3 0.72", "32 (4 O) 1.82 1.89 14.5 14.6 15.3 15.8 0.52", "33 (4 O) 1.79 1.89 -18.0 -17.8 -18.8 -20.1 0.25", "34 (4 O) 1.78 1.90 18.0 18.1 18.9 19.3 0.50", "35 (4 O) 1.83 1.90 -15.5 -15.5 -16.2 -17.4 0.63", "36 (5 O) 1.83 1.98 -7.0 -7.0 -7.2 -7.1 0.44", "37 (4 O) 1.84 1.88 12.7 12.6 13.1 14.1 0.67", "38 (4 O) 1.80 1.89 20.8 20.8 21.5 22.7 0.22", "39 (4 O) 1.83 1.91 21.7 21.6 22.7 23.6 0.15", "40 (5 O) 1.85 2.05 -21.9 -22.1 -22.8 -23.6 0.71", "41 (4 O) 1.79 1.93 25.7 25.8 26.6 27.6 0.80", "42 (4 O) 1.76 1.90 -26.6 -26.5 -28.0 -29.4 0.16", "43 (5 O) 1.86 2.07 -19.1 -19.3 -20.1 -20.3 0.41", "44 (4 O) 1.82 1.87 17.9 18.0 18.7 19.8 0.78", "45 (4 O) 1.80 1.91 19.6 19.7 20.4 21.3 0.63", "46 (4 O) 1.80 1.89 24.6 24.6 25.6 26.8 0.38", "47 (4 O) 1.80 1.91 18.7 18.7 19.5 19.9 0.73"], "mean_size_of_C_Q_MHz": {"all": {"r²SCAN": 17.3, "LAK": 17.3, "HSE06": 18.0, "semicore r²SCAN": 18.8}, "the 21 with 4 O": {"r²SCAN": 17.5, "LAK": 17.5, "HSE06": 18.2, "semicore r²SCAN": 19.1}, "the 3 with 5 O": {"r²SCAN": 16.0, "LAK": 16.1, "HSE06": 16.7, "semicore r²SCAN": 17.0}}}, "⁶⁷Zn": {"columns": "the atom (and its neighbours), its shortest and longest bonds in Å, C_Q in MHz in r²SCAN, LAK, HSE06 and semicore r²SCAN, and η in r²SCAN", "rows": ["48 (4 O) 1.94 2.14 -19.3 -19.5 -20.0 -20.4 0.67", "49 (4 O) 1.87 2.12 -23.9 -24.2 -24.9 -25.0 0.67", "50 (4 O) 1.93 2.09 17.6 17.9 18.2 17.2 0.72", "51 (4 O) 1.86 2.23 30.3 31.1 30.9 31.1 0.82", "52 (4 O) 1.96 2.03 14.4 15.0 14.7 15.0 0.53", "53 (5 O) 1.95 2.20 -22.6 -23.1 -23.5 -24.1 0.13", "54 (4 O) 1.89 2.07 -20.7 -20.9 -21.8 -20.1 0.52", "55 (4 O) 1.88 2.11 -28.4 -28.5 -30.0 -29.4 0.58", "56 (4 O) 1.88 2.27 36.0 36.8 36.7 36.8 0.16", "57 (4 O) 1.86 2.13 26.9 27.3 27.1 28.2 0.90", "58 (6 O) 1.87 2.37 -37.5 -38.1 -39.1 -37.6 0.47", "59 (5 O) 1.93 2.45 -32.1 -32.7 -33.4 -33.3 0.43", "60 (5 O) 1.94 2.18 -18.6 -19.0 -19.1 -20.4 1.00", "61 (4 O) 1.94 2.07 19.5 19.8 19.8 21.2 0.76", "62 (4 O) 1.90 2.06 -21.4 -21.6 -22.6 -22.4 0.77", "63 (4 O) 1.93 2.00 20.7 21.0 21.0 21.4 0.51", "64 (4 O) 1.93 2.05 19.4 19.7 19.8 20.5 0.54", "65 (4 O) 1.97 2.05 -17.2 -17.4 -17.9 -19.3 0.81", "66 (4 O) 1.96 2.07 41.1 41.9 41.4 43.0 0.27", "67 (5 O) 1.93 2.26 24.9 25.2 25.0 25.3 0.68", "68 (5 O) 1.90 2.36 19.3 19.8 19.8 19.1 0.83", "69 (3 O) 1.88 2.00 48.2 48.9 49.0 50.5 0.67", "70 (5 O) 1.92 2.30 16.5 16.8 16.8 17.0 0.40", "71 (4 O) 1.93 2.14 17.2 17.5 17.5 17.6 0.34"], "mean_size_of_C_Q_MHz": {"all": {"r²SCAN": 24.7, "LAK": 25.1, "HSE06": 25.4, "semicore r²SCAN": 25.7}, "the 16 with 4 O": {"r²SCAN": 23.4, "LAK": 23.8, "HSE06": 24.0, "semicore r²SCAN": 24.3}, "the 6 with 5 O": {"r²SCAN": 22.3, "LAK": 22.7, "HSE06": 22.9, "semicore r²SCAN": 23.2}}}, "¹⁷O": {"columns": "the atom (and its neighbours), its shortest and longest bonds in Å, C_Q in MHz in r²SCAN, LAK, HSE06 and semicore r²SCAN, and η in r²SCAN", "rows": ["72 (In2Ga) 1.85 2.06 4.19 3.77 4.43 4.19 0.58", "73 (GaZn2) 1.84 1.93 5.37 4.85 5.59 5.38 0.55", "74 (GaZn2) 1.84 1.97 4.47 4.24 4.59 4.47 0.46", "75 (InZn3) 1.90 2.20 2.77 2.60 2.88 2.76 0.53", "76 (InGaZn) 1.85 2.04 4.50 -4.16 4.71 4.50 0.98", "77 (InZn3) 1.99 2.15 -2.48 -2.19 -2.73 -2.48 0.85", "78 (InGa2) 1.83 2.12 3.11 2.78 3.35 3.13 0.55", "79 (InGaZn2) 1.88 2.21 -1.65 -1.60 -1.66 -1.66 0.88", "80 (InGaZn) 1.83 2.12 5.20 4.78 5.45 5.20 0.74", "81 (In4) 2.11 2.56 2.18 2.01 2.35 2.19 0.28", "82 (InGa2Zn) 1.89 2.27 2.98 2.75 3.17 2.99 0.57", "83 (InGa2) 1.83 2.20 5.85 5.35 6.11 5.87 0.50", "84 (In4) 2.05 2.27 1.68 1.60 1.75 1.66 0.82", "85 (In3) 2.08 2.22 2.18 1.96 2.30 2.17 0.39", "86 (InGa2Zn) 1.90 2.17 2.40 2.26 2.49 2.41 0.34", "87 (In3Ga) 1.84 2.61 3.57 3.27 3.77 3.58 0.26", "88 (In2Ga) 1.80 2.16 4.95 4.52 5.24 4.96 0.73", "89 (Ga2Zn) 1.79 2.07 5.28 4.91 5.44 5.27 0.42", "90 (In4) 2.05 2.25 -1.54 -1.37 -1.68 -1.53 0.83", "91 (GaZn3) 1.86 2.08 2.48 2.29 2.59 2.47 0.90", "92 (In2GaZn) 1.81 2.42 2.34 2.12 2.45 2.33 0.57", "93 (InGa2) 1.87 2.07 5.28 4.84 5.54 5.28 0.23", "94 (Ga2) 1.76 1.79 -6.65 -6.12 -6.90 -6.66 0.52", "95 (In2Ga) 1.87 2.01 5.26 4.73 5.59 5.26 0.38", "96 (In2GaZn) 1.92 2.27 -1.80 -1.69 -1.95 -1.80 0.93", "97 (GaZn3) 1.93 2.36 3.63 3.44 3.75 3.63 0.14", "98 (In3Ga) 1.97 2.34 2.14 1.98 2.28 2.15 0.74", "99 (In2Ga) 1.84 2.34 5.93 5.51 6.20 5.94 0.16", "100 (In2GaZn) 1.84 2.45 3.48 3.29 3.63 3.47 0.80", "101 (In2Ga2) 1.89 2.39 3.24 3.07 3.34 3.22 0.28", "102 (InGa2Zn) 1.91 2.39 -2.13 -2.06 -2.21 -2.14 0.77", "103 (In2Zn2) 1.93 2.37 3.02 2.84 3.19 3.01 0.80", "104 (GaZn3) 1.93 2.01 2.22 2.06 2.34 2.22 0.39", "105 (InGa2) 1.85 2.13 3.50 3.29 3.60 3.50 0.36", "106 (In2GaZn) 1.88 2.26 2.95 2.86 -3.07 2.97 1.00", "107 (GaZn2) 1.80 1.95 5.10 4.72 5.31 5.11 0.38", "108 (InGa2) 1.85 2.19 5.28 4.80 5.54 5.30 0.13", "109 (GaZn2) 1.86 1.95 3.48 3.26 3.59 3.48 0.53", "110 (InGa2Zn) 1.90 2.17 -2.28 -2.26 -2.31 -2.29 0.44", "111 (In2GaZn) 1.85 2.32 2.33 2.23 2.46 2.34 0.95", "112 (GaZn3) 1.83 2.23 -2.38 -2.17 -2.55 -2.40 0.58", "113 (In2Ga) 1.83 2.23 5.70 5.29 5.94 5.71 0.64", "114 (In2GaZn) 1.80 2.48 2.78 2.60 2.88 2.76 0.71", "115 (In2GaZn) 1.91 2.31 1.83 1.71 1.90 1.82 0.74", "116 (InGaZn2) 1.91 2.15 2.06 1.97 2.08 2.06 0.71", "117 (In4) 2.20 2.23 -1.69 -1.67 -1.70 -1.67 0.81", "118 (Ga2Zn) 1.82 1.96 5.14 4.82 5.28 5.14 0.60", "119 (In2GaZn) 1.86 2.24 -3.02 -2.85 -3.13 -3.03 0.08", "120 (Ga3) 1.84 2.06 4.78 4.43 5.00 4.79 0.87", "121 (In3Zn) 2.08 2.18 1.41 1.27 1.59 1.41 0.66", "122 (Ga2Zn) 1.83 1.95 4.92 4.56 5.14 4.93 0.80", "123 (InGa2) 1.81 2.18 -4.08 -3.86 -4.20 -4.09 0.97", "124 (In3Zn) 1.98 2.25 1.52 1.47 1.64 1.54 0.75", "125 (In2Ga) 1.83 2.19 5.26 4.89 5.49 5.26 0.55", "126 (In2Ga) 1.85 2.35 6.02 5.60 6.29 6.02 0.54", "127 (GaZn3) 1.84 2.21 -4.47 -4.26 -4.63 -4.48 0.58", "128 (InGaZn) 1.85 2.10 6.83 6.43 6.99 6.82 0.48", "129 (Ga2Zn) 1.81 2.02 4.50 4.21 4.64 4.51 0.84", "130 (GaZn3) 1.86 2.16 3.80 3.59 3.93 3.80 0.87", "131 (In3Zn) 2.10 2.29 2.27 2.09 2.40 2.25 0.58", "132 (In3Zn) 1.98 2.27 2.06 1.85 2.21 2.06 0.92", "133 (In2Ga) 1.84 2.12 4.91 4.58 5.15 4.91 0.53", "134 (In2Ga) 1.81 2.23 5.39 5.04 5.60 5.40 0.49", "135 (GaZn2) 1.86 1.98 4.91 4.54 5.12 4.91 0.42", "136 (In2Zn) 1.86 2.10 4.58 4.19 4.85 4.59 0.57", "137 (InGa2) 1.83 2.14 5.32 4.94 5.56 5.32 0.69", "138 (In2GaZn) 1.91 2.30 2.59 2.47 2.68 2.60 0.63", "139 (Zn4) 1.87 2.02 2.15 2.06 2.18 2.15 0.35", "140 (In2Zn2) 1.89 2.21 1.70 1.62 1.71 1.69 0.16", "141 (InZn2) 1.96 2.06 -5.19 4.89 -5.46 -5.19 0.99", "142 (InGa2) 1.81 2.15 5.66 5.17 5.92 5.67 0.45", "143 (In2Zn) 1.87 2.14 3.46 3.25 3.60 3.46 0.89", "144 (Ga2Zn) 1.78 2.01 5.58 5.23 5.77 5.60 0.30", "145 (InGaZn2) 2.00 2.15 2.57 2.49 2.63 2.55 0.29", "146 (InGa2) 1.83 2.11 5.74 5.25 5.98 5.76 0.29", "147 (In2Zn) 1.86 2.15 4.85 4.46 5.15 4.86 0.06", "148 (InGa2) 1.83 2.25 5.09 4.60 5.36 5.12 0.82", "149 (InGaZn) 1.84 2.18 -3.35 -3.24 3.51 -3.35 0.99", "150 (In3Zn) 2.01 2.32 -2.38 -2.24 -2.53 -2.37 0.54", "151 (In2Zn2) 2.05 2.15 1.94 1.72 2.11 1.93 0.72", "152 (In2Zn2) 2.07 2.17 4.34 4.12 4.48 4.30 0.46", "153 (InZn3) 1.93 2.31 2.67 2.48 2.81 2.66 0.34", "154 (InGaZn) 1.82 2.09 4.17 3.82 4.40 4.17 0.80", "155 (In3) 2.03 2.18 4.06 3.79 4.15 4.05 0.72", "156 (Ga2Zn2) 1.87 2.26 -3.60 -3.43 -3.74 -3.61 0.60", "157 (Ga2Zn) 1.86 1.94 5.74 5.36 5.96 5.75 0.19", "158 (InGa2) 1.80 2.17 5.18 4.73 5.45 5.19 0.70", "159 (InGaZn) 1.83 2.13 5.13 4.76 5.33 5.13 0.76", "160 (In2Ga) 1.83 2.14 3.78 3.49 3.96 3.78 0.22", "161 (In2Zn) 1.94 2.07 4.75 4.33 5.01 4.74 0.07", "162 (InGaZn2) 1.86 2.29 -3.15 -3.02 -3.24 -3.15 0.65", "163 (InGaZn) 1.84 2.06 4.98 4.65 5.16 4.96 0.50", "164 (Ga2Zn) 1.84 2.01 4.54 4.17 4.75 4.56 0.25", "165 (GaZn2) 1.86 2.00 3.29 2.96 3.43 3.28 0.27", "166 (GaZn3) 1.91 2.19 4.24 4.02 4.36 4.24 0.28", "167 (InGaZn) 1.80 2.12 3.20 -3.04 -3.35 -3.21 1.00"], "mean_size_of_C_Q_MHz": {"all": {"r²SCAN": 3.77, "LAK": 3.5, "HSE06": 3.93, "semicore r²SCAN": 3.77}, "the 50 with 3 metals": {"r²SCAN": 4.78, "LAK": 4.42, "HSE06": 4.99, "semicore r²SCAN": 4.79}, "the 45 with 4 metals": {"r²SCAN": 2.58, "LAK": 2.42, "HSE06": 2.69, "semicore r²SCAN": 2.57}}}, "run_times": ["r²SCAN ground state, with core levels and field gradients, in VASP (168 atoms): 653 s on 16 vCPUs (Intel Xeon).", "LAK ground state, with core levels and field gradients, in VASP (168 atoms): 580 s on 16 vCPUs (Intel Xeon).", "HSE06 ground state, with core levels and field gradients, in VASP (168 atoms): 2,990 s on 16 vCPUs (Intel Xeon).", "semicore r²SCAN ground state, with core levels and field gradients, in VASP (168 atoms): 3,802 s on 16 vCPUs (AMD EPYC)."]}